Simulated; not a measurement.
{"formula": "ZnFeO(AsO4)", "space_group": "P2_12_12_1", "property": "altermagnetism and spin splitting", "method": {"name": "r²SCAN+U (U = 2.5 eV on Fe)", "program": "dft", "known_error": "Its classing of a given order agreed with a second analysis for all 137 antiferromagnets in our tests, and r²SCAN overstated the largest splitting by 40% in the one metal that we set against photoemission (Yang et al., arXiv:2405.12575)."}, "notes": ["The remaining notes are on the crystal's structure and ground state.", "In our tests on oxides, the gap in r²SCAN with a U missed measured ones by 0.5 eV on average, and was about as often too wide as too narrow.", "r²SCAN+U can choose the wrong magnetic order, or give one to a crystal that really has none."], "caution": "The crystal's structure or ground state is in some doubt; see the notes after the results.", "values": {"is_altermagnet": true, "largest_spin_moment_within_a_sphere_μB": 3.88, "wave_type": "d", "mean_splitting_in_the_top_1_eV_of_filled_states_eV": 0.009, "mean_splitting_in_the_bottom_1_eV_of_empty_states_eV": 0.004, "largest_splitting_in_those_filled_states_eV": 0.054, "is_clearly_below_other_sorts_of_order": true, "best_other_order_less_best_altermagnet_meV_per_magnetic_atom": 6.1}, "structure": {"cell": {"a": 6.099, "b": 8.106, "c": 8.248}, "sites": [["Zn", "4a", 0.1005, 0.155, 0.182], ["Fe", "4a", 0.2396, 0.7512, 0.0074], ["As", "4a", 0.0116, 0.0845, 0.8176], ["O", "4a", 0.0055, 0.1481, 0.3992], ["O", "4a", 0.0151, 0.3942, 0.597], ["O", "4a", 0.0617, 0.2209, 0.9653], ["O", "4a", 0.222, 0.6367, 0.7793], ["O", "4a", 0.2265, 0.0694, 0.6863]], "relaxed_in": "r²SCAN+U (U = 2.5 eV on Fe)", "starting_structure": "a calculated one from the Materials Project"}, "ground_state": {"method": "r²SCAN+U", "program": "dft", "energy_above_hull_meV_per_atom": 55, "magnetic_order": "antiferromagnetic"}, "notes_on_the_results": {"notes": ["In the calculated order, spins are opposed in all of the Fe–Fe pairs at 3.05 Å. The real crystal's pattern can be another.", "It is an altermagnet, of d-wave type. No translation or inversion takes one spin's atoms to the other's, but a twofold screw rotation does. So the two spins' bands are split, with a sign that changes across two surfaces through Γ. Of the orders that were searched, the best that isn't an altermagnet lies 6.1 meV per Fe higher. That compares the best order of each sort on the structure and k-points of the search's rougher runs, and so leaves out what each gains by relaxing. An order that alternates from cell to cell is no altermagnet. For each of the 7 distinct ways to double the cell, the one that is most like this order was also run, with no atom moved from this order's own relaxed structure. The lowest of those, which alternates across the (010) planes, lies 6.1 meV per Fe higher. The energy that is given for the best other order counts the lowest of the doubled cells too.", "The splittings leave out spin–orbit coupling, and are between each band and the same band of the other spin at its k-point. A mean splitting is over a mesh of 251 k-points that is skewed to keep off the planes where symmetry allows no splitting. The largest splitting found in the top 1 eV of the filled states is 0.054 eV, between −1.00 and −0.95 eV from the valence top, at a point near k = (0.12, 0.38, 0.13). Bands are paired in order of energy, which understates a splitting where they cross. Here k is in the reciprocal axes of the conventional cell.", "The remaining notes are on the crystal's structure and ground state.", "The crystal's relaxation began in space group P2_1 with 32 atoms in the primitive cell, and ended within 0.03 Å of the higher symmetry of space group P2_12_12_1.", "Started from a learned potential's guess instead, DFT relaxes the crystal into another form, with space group Pmc2_1 and 12.88 Å³ per atom, which is 22 meV per atom lower, and which the energy above the hull doesn't count."]}, "run_times": {"this_property": ["r²SCAN+U single point with band energies (32 atoms, 96 k-points, bands at 125 k-points, spin-polarised): 2.6 min on 16 vCPUs (AMD EPYC).", "r²SCAN+U single point, 8 runs (spin-polarised): from 30 s to 91 s (both of those: 64 atoms, 32 k-points) on 16 vCPUs (AMD EPYC), summing to 7.8 min.", "Together these used 2.8 vCPU-hours."]}}